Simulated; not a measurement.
{"formula": "CsPbYCl6", "space_group": "P312", "property": "refractive index and optical absorption", "method": {"name": "r²SCAN with spin–orbit coupling, by independent particles, with the shift that would give HSE06's gap without the coupling, and without excitons, local fields or phonons", "program": "dft", "known_error": "In our tests it missed 15 measured gaps of compounds of Tl, Pb or Bi by 0.4 eV on average, mostly too low, and eight refractive indices were 4% too high."}, "notes": ["Each transition is smeared by 0.1 eV, which limits how well an onset is placed.", "In our tests on five halides of Tl or Pb, HSE06's gap with the coupling was 0.4 to 1.0 eV narrower than the measured one.", "The remaining notes are on the crystal's structure and ground state.", "The gap of a halide in r²SCAN+rVV10 is typically 25 to 35% too narrow, by our tests.", "With spin–orbit coupling a gap in r²SCAN+rVV10 is usually too narrow, so it needn't be nearer the real one than the gap without."], "values": {"refractive_index_at_long_wavelengths": 1.73, "electronic_permittivity": 2.98, "refractive_index_at_589_nm": 1.77, "refractive_index_at_589_nm_by_polarisation": {"across c": 1.78, "along c": 1.73}, "birefringence_at_long_wavelengths": 0.039, "birefringence_at_589_nm": 0.046, "abbe_number": 25, "onset_of_direct_absorption_at_1_per_μm_eV": 4.64, "onset_above_band_gap_eV": 0.06, "onset_of_direct_absorption_at_10_per_μm_eV": 4.71, "direct_absorption_at_589_nm_per_μm": 0, "efficiency_of_an_ideal_solar_cell_0.5_μm_thick_by_direct_absorption_percent": 0.0}, "structure": {"cell": {"a": 7.314, "c": 7.112}, "sites": [["Cs", "1a", 0, 0, 0], ["Pb", "1d", "1/3", "2/3", 0.5], ["Y", "1f", "2/3", "1/3", 0.5], ["Cl", "6l", 0.3917, 0.0245, 0.7175]], "relaxed_in": "r²SCAN+rVV10", "starting_structure": "a calculated one from the Alexandria database"}, "ground_state": {"method": "r²SCAN+rVV10", "program": "dft", "energy_above_hull_meV_per_atom": 58, "magnetic_order": "none"}, "notes_on_the_results": {"notes": ["Every transition is moved up by 0.59 eV, which without the coupling would make the least direct gap 5.64 eV, as in HSE06. The coupling narrows r²SCAN's least direct gap by 1.00 eV, to 4.05 eV, which the shift makes 4.64 eV. It narrows r²SCAN's band gap by 0.98 eV, and the same change turns the 5.57 eV in HSE06 into 4.58 eV.", "Up to 12 eV, the mean ε₂, smoothed by 0.1 eV, has peaks of 2.7 at 4.9 eV, 3.4 at 5.9 eV, 4.3 at 7.3 eV and 2.6 at 8.9 eV.", "Without the coupling, by the same functional and shift, absorption would reach 1 per μm at 5.64 eV, which is 0.07 eV above its band gap of 5.57 eV; the index at 589 nm would be 1.75; the Abbe number would be 29.1; a film's efficiency would be 0.0%."]}, "run_times": {"this_property": ["r²SCAN single point, 2 runs (9 atoms): 6 s (150 k-points) and 7 s (4×4×4 k-mesh) on 4 vCPUs (AMD EPYC).", "r²SCAN single point with band energies, 2 runs (9 atoms, 4×4×4 k-mesh): 7 s (bands at 11 k-points) and 25 s (bands at 34 k-points) on 4 vCPUs.", "HSE06 single point with band energies (9 atoms, 3×3×3 k-mesh, bands at 7 k-points): 15 s on 16 vCPUs (AMD EPYC).", "r²SCAN+SOC single point with band energies (9 atoms, 4×4×4 k-mesh, with a search for the band edges over many further k-points): 11 s on 16 vCPUs (AMD EPYC).", "r²SCAN+SOC single point with independent-particle optics (9 atoms, 4×4×4 k-mesh, 16×16×16 k-mesh for the optics, 200 bands): 4.6 min on 16 vCPUs (AMD EPYC).", "r²SCAN single point with independent-particle optics (9 atoms, 4×4×4 k-mesh, 16×16×16 k-mesh for the optics, 100 bands): 45 s on 16 vCPUs (AMD EPYC).", "r²SCAN single point with independent-particle optics (9 atoms, 4×4×4 k-mesh, 100 bands, k·p interpolation between the k-points): 72 s on 4 vCPUs (Intel Xeon).", "Together these used 1.7 vCPU-hours."]}}